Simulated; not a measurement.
{"formula": "Cs3AcV2O8", "space_group": "P-3m1", "property": "band gap", "method": {"name": "HSE06, without phonons or spin–orbit coupling, but for the values that name the coupling", "program": "dft"}, "notes": ["The change that spin–orbit coupling makes to the gap is from HSE06 made self-consistent with it."], "structure": {"cell": {"a": 6.329, "c": 8.412}, "sites": [["Cs", "1a", 0, 0, 0], ["Cs", "2d", "1/3", "2/3", 0.2826], ["Ac", "1b", 0, 0, 0.5], ["V", "2d", "1/3", "2/3", 0.7427], ["O", "2d", "1/3", "2/3", 0.9394], ["O", "6i", 0.1836, 0.8164, 0.6746]], "relaxed_in": "r²SCAN", "starting_structure": "a calculated one from the Alexandria database"}, "values": {"band_gap_eV": 5.14, "gap_type": "direct", "valence_top_at": "Γ", "conduction_bottom_at": "Γ", "least_direct_gap_eV": 5.14, "band_gap_with_spin_orbit_eV": 5.05, "least_direct_gap_with_spin_orbit_eV": 5.05}, "ground_state": {"method": "r²SCAN", "program": "dft", "energy_above_hull_meV_per_atom": 0, "band_gap_eV": 3.99, "band_gap_with_spin_orbit_eV": 3.91, "magnetic_order": "none"}, "notes_on_the_results": {"on_the_method": {"known_error": "In our tests on 35 oxides of early transition metals to which it gave over 4 eV, HSE06's gap was always wider than the measured one, mostly an edge of absorption, by 1.0 eV on average."}}, "run_times": {"this_property": ["HSE06 single point with band energies (14 atoms, 18 k-points, bands at 3 k-points): 12 s on 16 vCPUs (AMD EPYC).", "HSE06 single point (14 atoms, 18 k-points): 6 s on 16 vCPUs (AMD EPYC).", "HSE06+SOC single point (14 atoms, 18 k-points): 5.1 min on 32 vCPUs (Intel Xeon).", "Together these used 2.8 vCPU-hours."]}}